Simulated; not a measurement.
{"material": "amorphous Ta₀.₉Pr₀.₁O₂.₄ on Si", "family": "amorphous insulators on silicon, germanium and other cubic channels", "design": {"channel": "Si", "host": "Ta", "guest": "Pr", "share": 0.1, "nitrogen": 0}, "what": "one cell of amorphous Ta₀.₉Pr₀.₁O₂.₄", "formula": "Pr3Ta27O72", "method": "Quenched from the melt with the learned potential PET-MAD, which also gave the vibrations, and relaxed with its cell in r²SCAN (our DFT code). The gap with vibrations is from one snapshot, so its difference from the gap at rest is noisy. A gap is at Γ. It passes over one filled level for every 20 anions, and up to as many empty ones that are spread over fewer than ten atoms. The optical permittivity is from r²SCAN in VASP.", "check_against_measurements": {"summary": "This method failed its check, against internal photoemission from one group on 12 channels and photoemission from seven groups on silicon. Between channels, a change in the insulator's conduction edge over the channel's valence edge was 0.68 eV off (root mean square), where 0.5 was allowed and predicting no change gives 0.70. A change of insulator was 0.69 eV off for electrons, against 0.64, and 0.87 for holes, against 0.92. Without silica, both were about twice as far off as predicting no change. Against internal photoemission, the conduction edges of insulators other than silica lay 0.5 eV too low on silicon, on average, and 0.5 eV too high on germanium. Barriers for holes were 0.7 eV too high on average, and Al₂O₃'s and HfO₂'s on silicon 0.9 to 2.3 eV too high. Nine of the alloy channels weren't compared, SiGe among them. The channel's gap, which the barrier for electrons subtracts, is unchecked, as are the density, the permittivity and the bonds.", "properties": {}}, "known_limit": "Where our DFT code holds a lanthanide's 4f shell in the core, it uses pslibrary's PAW files with an added f projector. That projector was set by agreement with VASP, so a repeat in VASP isn't wholly independent.", "caveats": ["The learned potential treated Pr as La. DFT has Pr with its 4f shell in the core, so the edges leave out any 4f levels.", "By our own rule, a cell is partly crystallised if its cations' strongest Bragg peak is over half a perfect crystal's. Glassy ones have 0.15 to 0.4 of it, and some lie between.", "The hybrid's gaps of these glasses can miss those of real films by about 2 eV either way. Silica's is 9.9 eV against a measured 8.9 (Afanas'ev and Stesmans, 2000)."], "quench_ps": 13.8, "partly_crystallised": false, "density_g_cm3": 6.889, "optical_permittivity_zz": 3.864, "gap_ev": {"r2scan": 4.009, "hse06": 5.067, "dielectric_dependent_pbe0": 5.915, "dielectric_dependent_pbe0_with_vibrations": 5.688}, "cations": {"Pr": {"anions_around": 7.333, "median_bond_angstrom": 2.519}, "Ta": {"anions_around": 5.556, "median_bond_angstrom": 1.941}}, "largest_force_left_ev_angstrom": 0.038, "structure_from_learned_potential": {"lattice_angstrom": [[11.638, 0.0, 0.0], [0.0, 11.638, 0.0], [0.0, 0.0, 11.638]], "sites_fractional": [["O", 0.9575, 0.5139, 0.2563], ["O", 0.7606, 0.6385, 0.1884], ["O", 0.6774, 0.7554, 0.5964], ["O", 0.0846, 0.3882, 0.0241], ["Ta", 0.915, 0.8425, 0.7646], ["O", 0.4648, 0.0037, 0.9251], ["O", 0.3887, 0.2518, 0.4997], ["O", 0.1416, 0.897, 0.0489], ["O", 0.4253, 0.7286, 0.3163], ["Ta", 0.2034, 0.1616, 0.7951], ["Pr", 0.6564, 0.4858, 0.6006], ["Ta", 0.0268, 0.2033, 0.3538], ["O", 0.0426, 0.7176, 0.4006], ["O", 0.107, 0.8245, 0.7285], ["Ta", 0.6165, 0.7452, 0.7592], ["O", 0.9014, 0.9885, 0.139], ["O", 0.1052, 0.0654, 0.3721], ["Ta", 0.8485, 0.5595, 0.8573], ["O", 0.4117, 0.3991, 0.0082], ["O", 0.327, 0.4717, 0.3817], ["O", 0.7617, 0.833, 0.7925], ["O", 0.6113, 0.2951, 0.5809], ["O", 0.9773, 0.2648, 0.49], ["O", 0.9744, 0.8933, 0.9101], ["Ta", 0.4353, 0.9868, 0.7692], ["O", 0.7892, 0.9646, 0.4495], ["Ta", 0.1757, 0.7362, 0.1294], ["Ta", 0.9496, 0.4211, 0.1138], ["O", 0.8559, 0.4638, 0.5529], ["O", 0.5099, 0.5912, 0.9681], ["O", 0.4132, 0.9399, 0.3764], ["O", 0.2114, 0.8631, 0.2503], ["O", 0.635, 0.8015, 0.3741], ["O", 0.1468, 0.0228, 0.8827], ["Ta", 0.5205, 0.8686, 0.2756], ["Ta", 0.0873, 0.7853, 0.5368], ["O", 0.1184, 0.111, 0.1223], ["Pr", 0.1381, 0.5678, 0.7624], ["Ta", 0.958, 0.3726, 0.623], ["Ta", 0.019, 0.0109, 0.0333], ["O", 0.513, 0.5366, 0.1963], ["O", 0.9267, 0.8136, 0.5894], ["Ta", 0.1681, 0.2622, 0.0863], ["O", 0.2845, 0.3109, 0.1791], ["O", 0.1036, 0.4406, 0.5932], ["Ta", 0.455, 0.4822, 0.8548], ["Ta", 0.7647, 0.7996, 0.4712], ["Ta", 0.5095, 0.3702, 0.1272], ["Ta", 0.895, 0.6748, 0.264], ["O", 0.57, 0.3507, 0.8651], ["O", 0.3015, 0.505, 0.8388], ["O", 0.9239, 0.5399, 0.0102], ["O", 0.233, 0.2247, 0.9431], ["O", 0.1697, 0.6574, 0.576], ["O", 0.4636, 0.421, 0.69], ["O", 0.2028, 0.6129, 0.2218], ["O", 0.4493, 0.9464, 0.1451], ["O", 0.565, 0.7988, 0.9068], ["O", 0.3105, 0.1242, 0.3141], ["O", 0.5204, 0.6153, 0.7542], ["O", 0.9664, 0.4635, 0.7711], ["O", 0.1965, 0.8978, 0.4929], ["Ta", 0.4474, 0.5732, 0.3382], ["Ta", 0.4685, 0.2663, 0.6398], ["O", 0.1704, 0.3047, 0.3826], ["Ta", 0.1688, 0.8548, 0.88], ["O", 0.8321, 0.3238, 0.0746], ["O", 0.5921, 0.2412, 0.0759], ["O", 0.5061, 0.1188, 0.7104], ["O", 0.3303, 0.8512, 0.8675], ["O", 0.857, 0.8363, 0.2986], ["O", 0.4772, 0.3249, 0.2826], ["O", 0.1507, 0.707, 0.9531], ["O", 0.7379, 0.6084, 0.7464], ["O", 0.8794, 0.1401, 0.3116], ["O", 0.9508, 0.684, 0.8025], ["O", 0.5635, 0.768, 0.1291], ["O", 0.7402, 0.6486, 0.96], ["O", 0.0096, 0.7291, 0.1597], ["O", 0.6495, 0.4486, 0.0715], ["Ta", 0.2506, 0.9711, 0.3553], ["Ta", 0.6322, 0.6222, 0.0714], ["O", 0.7535, 0.1705, 0.8806], ["O", 0.5112, 0.8638, 0.698], ["O", 0.7801, 0.4132, 0.8704], ["O", 0.8494, 0.263, 0.6918], ["Ta", 0.449, 0.8525, 0.0118], ["O", 0.9666, 0.1401, 0.9464], ["Ta", 0.8964, 0.1518, 0.7961], ["Ta", 0.8082, 0.9935, 0.2868], ["O", 0.9023, 0.0118, 0.725], ["Pr", 0.1309, 0.5186, 0.4026], ["O", 0.3099, 0.255, 0.7252], ["O", 0.654, 0.9844, 0.25], ["O", 0.035, 0.2966, 0.211], ["O", 0.5571, 0.5569, 0.4451], ["Ta", 0.6964, 0.3022, 0.9568], ["O", 0.3349, 0.7566, 0.0719], ["O", 0.0579, 0.211, 0.7431], ["O", 0.8264, 0.6585, 0.4196], ["Ta", 0.3304, 0.2792, 0.3502], ["O", 0.2877, 0.0316, 0.721]]}, "structure_after_r2scan": {"lattice_angstrom": [[11.529, -0.336, 0.011], [-0.336, 11.94, -0.131], [0.011, -0.131, 11.324]], "sites_fractional": [["O", 0.9505, 0.5116, 0.2568], ["O", 0.7573, 0.6464, 0.1926], ["O", 0.6754, 0.7445, 0.5917], ["O", 0.0854, 0.3913, 0.0247], ["Ta", 0.9137, 0.8345, 0.7672], ["O", 0.4805, 0.0071, 0.9073], ["O", 0.4025, 0.2805, 0.5195], ["O", 0.1489, 0.8949, 0.0601], ["O", 0.4192, 0.7528, 0.317], ["Ta", 0.22, 0.1499, 0.7972], ["Pr", 0.6392, 0.5048, 0.5648], ["Ta", 0.0364, 0.2037, 0.3565], ["O", 0.04, 0.7055, 0.4012], ["O", 0.107, 0.8091, 0.7311], ["Ta", 0.6028, 0.7426, 0.7496], ["O", 0.9173, 0.9752, 0.1416], ["O", 0.1105, 0.0706, 0.3876], ["Ta", 0.8168, 0.5532, 0.8597], ["O", 0.4307, 0.3954, 0.9696], ["O", 0.3152, 0.4744, 0.3893], ["O", 0.7593, 0.8262, 0.7904], ["O", 0.6271, 0.3091, 0.574], ["O", 0.9675, 0.2684, 0.4857], ["O", 0.9876, 0.8927, 0.9097], ["Ta", 0.4399, 0.9803, 0.7498], ["O", 0.8052, 0.9611, 0.4573], ["Ta", 0.1866, 0.7461, 0.1439], ["Ta", 0.9436, 0.4158, 0.11], ["O", 0.8324, 0.4558, 0.5413], ["O", 0.5126, 0.5996, 0.9568], ["O", 0.4211, 0.9602, 0.3821], ["O", 0.2183, 0.8757, 0.259], ["O", 0.6364, 0.8116, 0.3754], ["O", 0.1722, 0.02, 0.9004], ["Ta", 0.5224, 0.8807, 0.2793], ["Ta", 0.0922, 0.7792, 0.5389], ["O", 0.1282, 0.1217, 0.1425], ["Pr", 0.1084, 0.578, 0.7672], ["Ta", 0.9311, 0.3735, 0.6186], ["Ta", 0.0403, 0.0131, 0.0437], ["O", 0.4613, 0.5469, 0.1733], ["O", 0.9302, 0.8058, 0.589], ["Ta", 0.1709, 0.2743, 0.0916], ["O", 0.3032, 0.33, 0.1684], ["O", 0.0798, 0.4457, 0.5982], ["Ta", 0.4318, 0.503, 0.8431], ["Ta", 0.7685, 0.7997, 0.4686], ["Ta", 0.4975, 0.3767, 0.1225], ["Ta", 0.8972, 0.6701, 0.2692], ["O", 0.5812, 0.2471, 0.8218], ["O", 0.2773, 0.5155, 0.8304], ["O", 0.9107, 0.5268, 0.006], ["O", 0.2308, 0.2286, 0.9479], ["O", 0.1676, 0.6534, 0.5773], ["O", 0.4951, 0.4203, 0.715], ["O", 0.2283, 0.6316, 0.2464], ["O", 0.4616, 0.9562, 0.142], ["O", 0.5686, 0.8043, 0.9028], ["O", 0.3194, 0.1409, 0.3317], ["O", 0.4821, 0.6325, 0.7344], ["O", 0.9321, 0.4637, 0.7701], ["O", 0.1994, 0.8979, 0.4986], ["Ta", 0.4097, 0.5947, 0.3191], ["Ta", 0.5069, 0.2588, 0.666], ["O", 0.1751, 0.304, 0.389], ["Ta", 0.1716, 0.8527, 0.8853], ["O", 0.826, 0.3147, 0.0658], ["O", 0.5811, 0.2524, 0.0687], ["O", 0.5122, 0.0948, 0.6623], ["O", 0.3349, 0.8533, 0.864], ["O", 0.8671, 0.8294, 0.3048], ["O", 0.4857, 0.3385, 0.2871], ["O", 0.1516, 0.7106, 0.9582], ["O", 0.7044, 0.5976, 0.7468], ["O", 0.8889, 0.1332, 0.3048], ["O", 0.9289, 0.6781, 0.8075], ["O", 0.5636, 0.7762, 0.1306], ["O", 0.7369, 0.6524, 0.9674], ["O", 0.0221, 0.7175, 0.164], ["O", 0.6361, 0.4673, 0.1042], ["Ta", 0.2575, 0.9874, 0.3678], ["Ta", 0.6226, 0.6295, 0.0809], ["O", 0.7741, 0.1444, 0.8924], ["O", 0.5085, 0.8564, 0.6821], ["O", 0.7317, 0.4121, 0.8822], ["O", 0.8603, 0.2494, 0.7051], ["Ta", 0.4562, 0.8632, 0.005], ["O", 0.9881, 0.1325, 0.9513], ["Ta", 0.9151, 0.1358, 0.7979], ["Ta", 0.8214, 0.9869, 0.2906], ["O", 0.9075, 0.9986, 0.7237], ["Pr", 0.1209, 0.5114, 0.407], ["O", 0.3389, 0.24, 0.7375], ["O", 0.6681, 0.9861, 0.2492], ["O", 0.0352, 0.3027, 0.2147], ["O", 0.5336, 0.5758, 0.4132], ["Ta", 0.6906, 0.2682, 0.9419], ["O", 0.3392, 0.7657, 0.0711], ["O", 0.0766, 0.1858, 0.7378], ["O", 0.816, 0.6544, 0.4226], ["Ta", 0.3449, 0.2955, 0.3721], ["O", 0.2879, 0.0213, 0.713]]}, "run_times": ["r²SCAN and HSE06 on the channel's crystal in our DFT code (8 atoms): 26 s on 16 vCPUs (Intel Xeon).", "melt, quench and vibrations of the glass with PET-MAD, 6 runs (102 atoms): 1,433 to 1,548 s each on 4 vCPUs (AMD EPYC).", "r²SCAN relaxation of the glass in our DFT code, 6 runs (102 atoms): 159 to 474 s each on 16 vCPUs (AMD EPYC, Intel Xeon).", "levels of the glass in our DFT code, once with HSE06 and twice with dielectric-dependent PBE0, 6 runs (102 atoms): 271 to 498 s each on 16 vCPUs (AMD EPYC).", "melt and quench of the insulator on the channel with PET-MAD, 10 runs (206 atoms): 801 to 2,686 s each on 16 vCPUs (AMD EPYC, Intel Xeon).", "r²SCAN relaxation of the stack in our DFT code, 10 runs (206 atoms): 168 to 397 s each on 16 vCPUs (Intel Xeon)."]}